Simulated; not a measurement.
{"material": "amorphous SiO₂/largely crystalline HfO₂ with an oxide layer of 75% Dy and 25% Na", "family": "dipole layers between amorphous silica and largely crystalline hafnia", "design": {"dopant": "Na", "codopant": "Dy", "share": 75}, "added_cations_1e14_per_cm2": {"Dy": 5.44, "Na": 1.81}, "method": "Learned potentials made this structure. NEP89 quenched the two films, and PET-MAD relaxed them, and then, with every mass set to 25 u, melted the middle of the stack at 5000 K, held it at 3200 K for 4.5 ps, cooled it to 1400 K in 9 ps and then to 100 K, and relaxed it. r²SCAN in our DFT code at 500 eV (PAW, Γ point, dipole correction) then relaxed it for up to 12 steps, towards 0.12 eV/Å. Atoms tagged 0 stayed where the potentials put them, and those tagged 2 moved as one body. The undoped stacks' and crystalline oxides' values were calculated beforehand in our DFT code, with the same PAW files. A threshold shift is the vacuum step of a blank, which is the same stack with a layer of HfO₂, less this stack's. The learned potential is poor for open 4f shells, so it melted Y in place of Dy, and only the DFT relaxation tells the two apart. There Dy is trivalent, with its 4f electrons held in the core, so their levels are left out of the gap.", "check_against_measurements": "This method missed its check: for six elements, differences between mean shifts were 0.32 V off, where 0.25 was allowed and predicting no change gives 0.44. That supports a large change's direction, and not its size. The other quantities are unchecked. Measured with Dy alone, in other stacks: about −0.25 V from a 1 nm cap, of which an unknown share reached the interface (Van Elshocht et al., Journal of Vacuum Science and Technology B 27, 209, 2009). No measured shift was compared for Na.", "limits": "There is no silicon channel, gate metal or fixed charge, and the layer was put at the interface by hand. The potentials have no explicit long-range electrostatics. PET-MAD's energies favour large dipoles more than r²SCAN's do, so it probably exaggerates differences between layers. The slab's free faces can set its gap. The melt's height is fixed by an assumed volume for each oxide, which the added thickness mostly repeats.", "note": "This is one small glass. Its step scatters from glass to glass by 0.6 to 1.2 V, depending on the layer, so only the mean of many is a prediction. A state's shares are as our DFT code divides it among the atoms, and another division would give other shares.", "caution": "Some of these results are doubtful; see the notes after them.", "zero_of_the_shifts": "The blank only adds HfO₂ to HfO₂, which should shift nothing, yet its vacuum step lies 0.26 ± 0.05 V from that of the stack with no layer, for an unknown cause. So the zero of these shifts is unsure by about that much, and those from the blank were mostly more negative than the measured ones.", "threshold_shift_of_all_cells_V": {"mean": -0.84, "standard_error": 0.089, "cells": 127, "mean_from_the_stack_with_no_layer": -0.579}, "r2SCAN": {"vacuum_step_hafnia_less_silica_eV": -0.225, "slab_gap_eV": 3.972, "highest_filled_state_shares": {"O": 0.95, "Si": 0.0, "Hf": 0.05, "Dy": 0.0, "Na": 0.0}, "lowest_empty_state_shares": {"O": 0.63, "Si": 0.09, "Hf": 0.17, "Dy": 0.09, "Na": 0.02}, "threshold_shift_V": -0.802, "largest_force_left_eV_per_angstrom": 0.642, "dopants": {"Dy": {"effective_coordination_number": 5.02, "oxygen_bond_angstrom": 2.248, "share_of_its_oxygens_on_Si": 0.61, "share_of_its_oxygens_on_Hf": 0.43}, "Na": {"effective_coordination_number": 4.15, "oxygen_bond_angstrom": 2.332, "share_of_its_oxygens_on_Si": 0.22, "share_of_its_oxygens_on_Hf": 0.89}}, "Si_O_Si_bridges": 42, "oxygens_on_one_Si": 12, "O_O_bonds": 0}, "structure_from_the_learned_potentials": {"cell_angstrom": [10.5, 10.5, 29.0], "elements": "O Si O Si O O O O O O Si O Si O O O O Si O Si O O O Si O O Si O O O O Si Si Si O O Si O Si O O O O O O O Si Si Si O Si O Si Si O Si O O O O Si O Si Si O O O O O O Si O O Hf O O O O O O O Hf O O Hf O O Hf Hf Hf Hf O O O O O Hf O O O O O Hf O Hf Hf Hf O Hf O Hf Hf O O O Hf O Hf Hf O O O O Hf O O O O O O Hf O O Hf O O Hf O O Hf Hf O O O Dy O O Dy Na Dy O O Dy Dy O O O Dy O O O Na", "tags": "100011000101101101011011100110011111000111001110001001111000010000000100112112122211122211122211212112212121122112112112212212222112221121122211111111111111111111", "positions_angstrom": [[1.25, 3.78, 9.936], [8.499, 0.38, 6.62], [6.005, 5.307, 8.212], [9.253, 5.872, 7.155], [8.118, 3.324, 12.375], [7.06, 3.811, 10.041], [2.183, 1.842, 8.4], [8.112, 10.235, 8.063], [0.698, 2.908, 6.48], [5.16, 7.1, 11.043], [9.8, 2.844, 7.327], [7.238, 8.829, 15.373], [0.991, 2.208, 9.497], [5.594, 0.103, 7.593], [2.883, 3.868, 12.057], [9.748, 1.472, 13.24], [1.512, 9.627, 8.069], [6.659, 7.119, 11.648], [10.091, 1.973, 8.664], [9.124, 6.841, 10.037], [4.563, 4.06, 10.181], [7.318, 10.379, 5.608], [6.9, 0.968, 9.907], [4.4, 3.375, 11.66], [7.22, 0.895, 13.44], [7.854, 5.862, 6.322], [1.434, 7.113, 6.305], [0.476, 3.598, 12.468], [3.039, 8.302, 9.954], [1.994, 0.681, 6.04], [9.397, 4.352, 7.693], [0.637, 1.944, 12.503], [1.471, 4.392, 11.423], [0.63, 7.259, 12.134], [6.762, 8.262, 12.814], [5.76, 9.251, 9.73], [5.011, 2.874, 6.405], [5.503, 6.865, 6.104], [4.252, 7.87, 6.112], [7.723, 7.504, 10.516], [1.489, 8.496, 12.67], [0.815, 1.44, 10.93], [9.069, 6.907, 8.418], [4.816, 9.271, 5.396], [10.306, 7.663, 10.745], [4.283, 9.487, 11.817], [7.882, 4.457, 11.251], [2.5, 8.381, 8.461], [2.096, 2.129, 6.796], [8.59, 2.023, 6.597], [4.518, 8.524, 10.56], [5.71, 4.23, 5.824], [5.738, 3.947, 9.088], [6.087, 8.341, 14.353], [9.125, 5.286, 10.619], [8.274, 2.134, 13.517], [1.5, 5.97, 11.577], [1.685, 7.072, 7.925], [0.053, 6.23, 6.187], [9.991, 10.393, 6.314], [1.025, 9.971, 6.539], [5.126, 3.883, 13.025], [6.66, 10.376, 8.775], [6.28, 5.552, 6.611], [3.852, 8.416, 7.579], [5.303, 1.534, 5.523], [3.381, 3.003, 6.371], [5.571, 2.79, 7.949], [1.128, 8.597, 5.71], [4.524, 1.797, 11.629], [5.718, 0.02, 5.97], [2.946, 6.941, 5.62], [3.018, 2.548, 18.067], [6.602, 0.909, 19.326], [6.599, 9.093, 21.784], [2.367, 5.619, 14.945], [9.88, 5.224, 17.572], [6.597, 3.846, 21.785], [3.172, 8.052, 16.774], [8.35, 3.52, 23.596], [8.349, 8.771, 23.597], [4.847, 4.96, 22.079], [4.094, 1.586, 15.407], [5.135, 2.374, 19.351], [10.158, 0.798, 19.334], [10.098, 9.094, 21.78], [1.356, 1.078, 23.544], [8.348, 10.209, 22.07], [2.395, 1.302, 16.411], [3.306, 1.167, 19.505], [3.895, 6.341, 15.976], [10.101, 1.119, 21.589], [4.85, 1.078, 23.543], [3.095, 3.847, 21.786], [6.071, 10.357, 17.612], [8.629, 7.489, 18.532], [4.849, 10.208, 22.071], [6.811, 4.879, 17.779], [1.346, 3.518, 23.604], [4.999, 9.573, 14.414], [4.838, 10.355, 19.886], [6.598, 6.37, 21.594], [3.098, 7.624, 23.175], [8.164, 5.955, 15.425], [3.097, 2.371, 23.171], [4.87, 4.039, 18.201], [10.098, 2.373, 23.172], [4.851, 4.443, 15.874], [7.484, 6.754, 17.133], [1.344, 8.771, 23.598], [1.348, 4.958, 22.078], [10.086, 6.412, 19.393], [3.084, 10.39, 17.897], [3.1, 1.124, 21.583], [1.215, 7.571, 18.787], [2.952, 6.365, 19.503], [4.844, 3.518, 23.599], [4.6, 8.954, 18.052], [1.261, 8.873, 17.094], [10.101, 3.843, 21.785], [8.341, 1.081, 23.541], [1.278, 5.214, 19.943], [1.354, 6.33, 23.547], [1.347, 10.21, 22.07], [8.635, 4.943, 19.945], [3.103, 6.374, 21.591], [3.096, 9.098, 21.789], [10.098, 6.37, 21.594], [8.35, 6.33, 23.549], [10.181, 2.655, 18.817], [8.607, 3.826, 18.362], [6.596, 1.12, 21.585], [4.849, 8.767, 23.597], [6.599, 7.622, 23.176], [4.567, 5.028, 19.861], [3.309, 5.392, 17.719], [10.098, 7.626, 23.173], [4.14, 7.894, 19.552], [1.468, 0.268, 19.992], [6.596, 2.372, 23.169], [8.35, 4.96, 22.076], [4.848, 6.327, 23.553], [7.533, 2.148, 18.104], [5.603, 7.36, 17.196], [6.599, 4.716, 14.446], [8.361, 0.021, 19.891], [1.553, 2.933, 15.747], [3.137, 3.537, 14.395], [1.34, 3.973, 17.911], [6.023, 0.335, 11.687], [1.874, 10.082, 15.476], [0.105, 7.776, 16.016], [10.492, 5.847, 15.241], [2.82, 9.944, 13.477], [7.817, 2.833, 14.906], [5.391, 6.865, 14.545], [1.94, 1.474, 13.299], [6.184, 0.632, 15.547], [0.239, 0.026, 17.598], [10.135, 6.731, 13.295], [7.054, 5.609, 12.165], [9.364, 8.804, 14.333]]}, "structure_after_r2SCAN": {"cell_angstrom": [10.5, 10.5, 29.0], "elements": "O Si O Si O O O O O O Si O Si O O O O Si O Si O O O Si O O Si O O O O Si Si Si O O Si O Si O O O O O O O Si Si Si O Si O Si Si O Si O O O O Si O Si Si O O O O O O Si O O Hf O O O O O O O Hf O O Hf O O Hf Hf Hf Hf O O O O O Hf O O O O O Hf O Hf Hf Hf O Hf O Hf Hf O O O Hf O Hf Hf O O O O Hf O O O O O O Hf O O Hf O O Hf O O Hf Hf O O O Dy O O Dy Na Dy O O Dy Dy O O O Dy O O O Na", "tags": "100011000101101101011011100110011111000111001110001001111000010000000100112112122211122211122211212112212121122112112112212212222112221121122211111111111111111111", "positions_angstrom": [[1.272, 3.8, 9.894], [8.499, 0.38, 6.62], [6.005, 5.307, 8.212], [9.253, 5.872, 7.155], [8.134, 3.417, 12.407], [7.068, 3.846, 10.043], [2.183, 1.842, 8.4], [8.112, 10.235, 8.063], [0.698, 2.908, 6.48], [5.23, 7.085, 10.974], [9.8, 2.844, 7.327], [7.557, 8.564, 15.199], [0.994, 2.225, 9.491], [5.594, 0.103, 7.593], [2.9, 3.815, 12.025], [9.744, 1.543, 13.241], [1.512, 9.627, 8.069], [6.716, 7.192, 11.604], [10.091, 1.973, 8.664], [9.195, 6.864, 10.029], [4.554, 3.962, 10.164], [7.318, 10.379, 5.608], [6.88, 0.98, 9.897], [4.405, 3.277, 11.645], [7.206, 0.963, 13.4], [7.854, 5.862, 6.322], [1.434, 7.113, 6.305], [0.488, 3.666, 12.416], [3.065, 8.294, 9.938], [1.994, 0.681, 6.04], [9.397, 4.352, 7.693], [0.625, 2.014, 12.487], [1.525, 4.418, 11.379], [0.772, 7.309, 12.029], [6.801, 8.404, 12.697], [5.784, 9.23, 9.692], [5.011, 2.874, 6.405], [5.503, 6.865, 6.104], [4.252, 7.87, 6.112], [7.825, 7.574, 10.515], [1.604, 8.576, 12.538], [0.795, 1.476, 10.927], [9.069, 6.907, 8.418], [4.816, 9.271, 5.396], [10.443, 7.673, 10.627], [4.345, 9.429, 11.81], [7.906, 4.51, 11.235], [2.5, 8.381, 8.461], [2.096, 2.129, 6.796], [8.59, 2.023, 6.597], [4.549, 8.501, 10.533], [5.71, 4.23, 5.824], [5.738, 3.947, 9.088], [6.236, 8.404, 14.288], [9.165, 5.31, 10.602], [8.262, 2.181, 13.507], [1.636, 5.996, 11.493], [1.685, 7.072, 7.925], [0.053, 6.23, 6.187], [9.991, 10.393, 6.314], [1.025, 9.971, 6.539], [5.186, 3.806, 12.956], [6.66, 10.376, 8.775], [6.28, 5.552, 6.611], [3.852, 8.416, 7.579], [5.303, 1.534, 5.523], [3.381, 3.003, 6.371], [5.571, 2.79, 7.949], [1.128, 8.597, 5.71], [4.481, 1.689, 11.661], [5.718, 0.02, 5.97], [2.946, 6.941, 5.62], [2.16, 2.236, 18.006], [6.446, 1.153, 19.064], [6.582, 9.165, 21.504], [2.499, 5.677, 14.773], [9.999, 5.379, 17.373], [6.579, 3.919, 21.505], [3.195, 8.062, 16.492], [8.332, 3.592, 23.316], [8.331, 8.844, 23.317], [4.829, 5.033, 21.798], [3.81, 1.645, 15.352], [4.743, 2.437, 18.938], [10.106, 0.869, 19.058], [10.08, 9.167, 21.5], [1.338, 1.15, 23.263], [8.33, 10.282, 21.79], [1.87, 1.339, 16.233], [3.132, 1.095, 19.22], [4.014, 6.4, 15.792], [10.083, 1.192, 21.309], [4.832, 1.15, 23.263], [3.078, 3.92, 21.506], [6.102, 10.612, 17.325], [8.791, 7.714, 18.256], [4.832, 10.28, 21.791], [6.905, 5.321, 17.52], [1.329, 3.59, 23.324], [5.22, 9.683, 14.447], [4.88, 10.431, 19.584], [6.581, 6.443, 21.314], [3.08, 7.696, 22.895], [8.331, 5.854, 15.253], [3.08, 2.444, 22.89], [5.21, 4.228, 17.981], [10.081, 2.446, 22.891], [4.971, 4.405, 15.708], [7.708, 7.122, 16.732], [1.326, 8.844, 23.318], [1.33, 5.031, 21.798], [10.14, 6.531, 19.156], [3.051, 10.352, 17.573], [3.083, 1.197, 21.303], [1.311, 7.631, 18.593], [3.036, 6.406, 19.256], [4.826, 3.59, 23.319], [4.652, 9.077, 17.749], [1.296, 8.865, 16.911], [10.084, 3.916, 21.504], [8.324, 1.154, 23.261], [1.309, 5.289, 19.681], [1.337, 6.403, 23.267], [1.329, 10.283, 21.79], [8.641, 5.046, 19.646], [3.085, 6.446, 21.311], [3.079, 9.171, 21.508], [10.08, 6.442, 21.314], [8.332, 6.402, 23.269], [9.822, 2.651, 18.4], [8.558, 4.092, 17.993], [6.579, 1.193, 21.305], [4.832, 8.84, 23.317], [6.582, 7.694, 22.895], [4.705, 5.141, 19.65], [3.475, 5.393, 17.497], [10.081, 7.699, 22.893], [4.166, 7.973, 19.208], [1.366, 0.121, 19.733], [6.579, 2.445, 22.888], [8.332, 5.032, 21.796], [4.831, 6.4, 23.273], [6.934, 2.758, 17.863], [5.73, 7.602, 16.865], [6.678, 4.794, 14.307], [8.26, 0.256, 19.524], [1.316, 3.125, 15.526], [3.12, 3.563, 14.366], [1.246, 4.097, 17.765], [6.069, 0.278, 11.692], [1.722, 10.026, 15.223], [0.134, 7.71, 15.894], [10.597, 5.776, 15.069], [2.906, 10.048, 13.427], [7.753, 2.835, 14.907], [5.508, 6.914, 14.339], [1.909, 1.521, 13.288], [5.938, 1.153, 15.44], [0.273, 0.159, 17.264], [10.26, 6.784, 13.162], [7.094, 5.679, 12.122], [9.731, 8.928, 14.184]]}, "notes_on_the_results": {"known_limit": "Where our DFT code holds a lanthanide's 4f shell in the core, it uses pslibrary's PAW files with an added f projector. That projector was set by agreement with VASP, so a repeat in VASP isn't wholly independent. "}, "run_times": ["melt and quench of 2 cells with the learned potential PET-MAD, 64 runs (162 atoms): 2,286 to 7,151 s each on 4 vCPUs (AMD EPYC, Intel Xeon).", "r²SCAN relaxation in our DFT code, 127 runs (162 atoms): 120 to 1,140 s each on 16 vCPUs (AMD EPYC, Intel Xeon).", "HSE06 single point in our DFT code, 4 runs (162 atoms): 818 to 1,476 s each on 16 vCPUs (Intel Xeon)."]}